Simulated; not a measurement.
{"formula": "Cs2RhBr4F2", "space_group": "I4/mmm", "property": "a calculation that gave no result", "of": {"calculation": "magnetocrystalline anisotropy", "settings": {"functional": "r2SCAN", "self-consistent": true}}, "method": {"name": "magnetocrystalline anisotropy, for the crystal as relaxed in r²SCAN+rVV10", "program": "dft"}, "notes": ["The remaining notes are on the crystal's structure and ground state.", "Without a U, the gap in r²SCAN+rVV10 of a compound with moments on an open d shell can be several times too narrow.", "r²SCAN+rVV10 can choose the wrong magnetic order, or give one to a crystal that really has none."], "caution": "The crystal's structure or ground state is in some doubt; see the notes after the results.", "structure": {"cell": {"a": 7.225, "c": 10.479}, "sites": [["Cs", "4d", 0, 0.5, 0.25], ["Rh", "2a", 0, 0, 0], ["Br", "8h", 0.2426, 0.2426, 0], ["F", "4e", 0, 0, 0.1833]], "relaxed_in": "r²SCAN+rVV10", "starting_structure": "a calculated one, made by putting other elements into a structure from the Materials Project or the Crystallography Open Database and relaxing it with the learned potential PET-OMat"}, "ground_state": {"method": "r²SCAN+rVV10", "program": "dft", "energy_above_hull_meV_per_atom": 75, "magnetic_order": "ferromagnetic", "kind_of_order_is_decided_in_this_method": false}, "notes_on_the_results": {"notes": ["The anisotropy is not settled, since the finest k-mesh gives K = 18.24 MJ/m³, but only to within about 8.45. The finest k-mesh has 216 points, with a smearing of 0.05 eV.", "The remaining notes are on the crystal's structure and ground state.", "The magnetic order is undecided, since the lowest states are too close to rank with confidence.", "A distortion to a lower symmetry strains the crystal by up to 1.3% and shifts atoms by up to 0.02 Å, which is averaged out in the structure that is given.", "The ground state leaves out spin–orbit coupling, which is strong on Rh, and can change or remove the moments, and with them the order and any gap."]}, "run_times": {"this_calculation": ["r²SCAN single point with force-theorem magnetic anisotropy, stopped by an error (9 atoms, 4×4×4 k-mesh, spin-polarised): 12 s on 16 vCPUs (AMD EPYC).", "r²SCAN single point (9 atoms, 4×4×4 k-mesh, spin-polarised): 74 s on 4 vCPUs (Intel Xeon).", "pymatgen, Ewald sums of magnetic dipoles: 1 s on 4 vCPUs (AMD EPYC).", "r²SCAN+SOC single point, 6 runs (9 atoms): from 21 s (4×4×4 k-mesh) to 2.8 min (6×6×6 k-mesh) on 16 vCPUs, summing to 8.4 min.", "Together these used 2.4 vCPU-hours."]}}